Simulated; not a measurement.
{"formula": "Sr2LaNpP4", "space_group": "P2/m", "property": "orbital make-up of the electronic states", "method": {"name": "r²SCAN+rVV10, with Löwdin's projections of the states", "program": "our DFT code", "known_error": "In our tests on 61 crystals, our DFT code and VASP agreed within 0.05 eV on a centre and 1 point on a share nine times in ten, but another choice of orbitals often changes a share by 10 to 60% of itself, and typically moves a centre by 0.1 eV, or by 0.3 for an early metal's d and 0.7 for a metal's p."}, "notes": ["Our DFT code projects the states on free atoms' orbitals, made orthogonal by Löwdin's method, and our own script averages over energy, so counts and shares are approximate.", "A shell's centre is the mean energy of the middle 80% of its filled states, over all its element's atoms, and its marks are the means around their 10% and 90% points. Its count includes its share of the bonds, so a formally empty shell has one too.", "Energies are from the Fermi level, and states are counted down to −12 eV, or −17 for La 5d, Np 6d and P 3p. A shell may have gaps between its marks, so its centre is a mean and needn't be a level. Weight in a distant band can pull a mark far out, and the centre too.", "In reality the 5f states of Np are much changed by spin–orbit coupling and by correlation, which are left out, so their figures are only a rough guide.", "Densities of states are of both spins, and are converged to about 5%, except beside narrow peaks and in dips. Those at the Fermi level are averaged over about 0.1 eV, so beside a steep edge they take in its tail.", "The rest of the states lies in shells that aren't named, such as most elements' outer s, or in no orbital, as between the atoms. Most metals' empty p shells aren't projected on, so their neighbours' counts and shares take in part of that weight.", "The empty d shell of Sr is projected on for the shares, and not for the counts.", "The d shells of Sr, La and Np are wide enough to take in part of the neighbours' states, so their weight in the filled states and at the Fermi level can be too high.", "The f shell of La is empty in the free atom, so its count is mixed in from other states, and its weight in the filled states and at the Fermi level depends much on the projection.", "The remaining notes are on the crystal's structure and ground state.", "A partly filled 5f shell has several states in r²SCAN, and a calculation can end in one that is up to 0.1 eV per atom above the lowest, with another gap and another ranking of the magnetic orders. In our tests, r²SCAN's volumes for metals with moments on uranium, plutonium or americium ran from 6% too small to 15% too large.", "The ground state's moments on neptunium are the spins alone, without the orbital moments that spin–orbit coupling brings. The real moments on neptunium, and their order, may be quite different, and in many such metals they vanish.", "DFT can miss strong correlation in the 5f bands of neptunium, so the real states at the Fermi level may be quite different.", "r²SCAN+rVV10 can give a metal moments that are too large, or that the real one lacks, and can choose the wrong order."], "values": {"filled_shells": {"La 5d": {"electrons_per_atom": 2.0, "centre_eV": null, "lower_mark_eV": null, "upper_mark_eV": -1.0}, "La 4f": {"electrons_per_atom": 0.2, "centre_eV": -1.15, "lower_mark_eV": -4.7, "upper_mark_eV": -0.4}, "Np 6d": {"electrons_per_atom": 2.6, "centre_eV": null, "lower_mark_eV": null, "upper_mark_eV": -1.2}, "Np 5f": {"electrons_per_atom": 3.9, "centre_eV": -1.22, "lower_mark_eV": -1.8, "upper_mark_eV": -0.6}, "P 3p": {"electrons_per_atom": 4.1, "centre_eV": -1.61, "lower_mark_eV": -2.8, "upper_mark_eV": -0.7}}, "states_at_the_fermi_level_per_eV_per_atom": 0.23, "mean_states_per_eV_per_atom_in_ranges_from_the_fermi_level": {"−1.5 to 0 eV": 1.06, "−0.3 to 0 eV": 0.17, "0 to 0.3 eV": 0.37, "0 to 1.5 eV": 0.58}, "shares_at_the_fermi_level_percent": {"Np 5f": 41, "P 3p": 32, "La 5d": 10, "Sr 4d": 8, "Np 6d": 4, "La 4f": 1, "the rest": 5}, "states_at_the_fermi_level_per_eV_per_atom_of_its_element": {"Sr 4d": 0.075, "La 5d": 0.18, "La 4f": 0.022, "Np 6d": 0.065, "Np 5f": 0.73, "P 3p": 0.14}}, "structure": {"cell": {"a": 7.306, "b": 4.234, "c": 7.355, "beta": 109.22}, "sites": [["Sr", "1a", 0, 0, 0], ["Sr", "1e", 0.5, 0.5, 0], ["La", "1f", 0, 0.5, 0.5], ["Np", "1g", 0.5, 0, 0.5], ["P", "2m", 0.2633, 0, 0.7225], ["P", "2n", 0.2776, 0.5, 0.2841]], "relaxed_in": "r²SCAN+rVV10", "starting_structure": "a calculated one from the Alexandria database"}, "ground_state": {"method": "r²SCAN+rVV10", "program": "our DFT code", "energy_above_hull_meV_per_atom": 68, "magnetic_order": "antiferromagnetic"}, "notes_on_the_results": {"notes": ["Part of La 5d lies far down, among the s bands, which pull its lower mark down to −9.0 eV, and can pull its centre too, which comes out at −2.52 eV, so neither is given as a value.", "Part of Np 6d lies far down, among the s bands, which pull its lower mark down to −9.2 eV, and can pull its centre too, which comes out at −3.15 eV, so neither is given as a value.", "Within 1.5 eV of the Fermi level the density of states, per eV and atom and averaged over about 0.1 eV, is highest (2.32) at −1.35 eV. It stays above half of that from −1.98 to −1.02 eV, which reaches beyond those 1.5 eV. Within 1.5 eV of the Fermi level it is lowest (0.16) at −0.15 eV."]}, "run_times": {"this_property": ["Our DFT code, r²SCAN+rVV10 single point with density of states, 2 runs (16 atoms, 135 k-points, 720-point k-mesh for the density of states, spin-polarised): 1.7 to 3.5 min each on 16 vCPUs (Intel Xeon).", "Of these, the runs added for the analysis of the shells (methods run: r²SCAN+rVV10) used 27 vCPU-minutes.", "Of these, the runs added for the analysis of the Fermi level (methods run: r²SCAN+rVV10) used 56 vCPU-minutes.", "A calculation may also rest on runs that weren't added for it."]}}